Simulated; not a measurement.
{"formula": "Pd4CuIn3", "space_group": "P4/mmm", "property": "Bader charges", "method": {"name": "r²SCAN, with Bader's analysis of the density", "program": "our DFT code", "known_error": "In our tests on over 100 crystals, our DFT code's and VASP's mean charges of an element differed by 0.01 e in the median, and by about 0.3 e at most, in perchlorates, where our DFT code's match a calculation with all the electrons."}, "notes": ["Sites are numbered by element in the order of the structure's list, and are given only where an element's atoms differ by 0.05 e or more.", "A Bader charge is not an oxidation state: in a salt it's usually smaller, and in an alloy it also counts how the atoms share the space.", "Our own script averages the atoms' charges, and gives any maximum of the density on a bond between two like atoms of a non-metal or metalloid to those atoms.", "Electrons between the atoms, as in an electride, count as an atom's unless the density has a maximum there."], "values": {"mean_charges_e": {"Pd": -0.53, "Cu": 0.18, "In": 0.65}, "charges_of_unlike_sites_e": {"Pd1": -0.45, "Pd2": -0.61, "In1": 0.6, "In2": 0.68}, "mean_basin_volumes_Å3": {"Pd": 17.8, "Cu": 12.0, "In": 15.8}}, "structure": {"cell": {"a": 3.227, "c": 12.555}, "sites": [["Pd", "2g", 0, 0, 0.1107], ["Pd", "2g", 0, 0, 0.3657], ["Cu", "1c", 0.5, 0.5, 0], ["In", "1d", 0.5, 0.5, 0.5], ["In", "2h", 0.5, 0.5, 0.2338]], "relaxed_in": "r²SCAN", "starting_structure": "a calculated one from the Alexandria database"}, "ground_state": {"method": "r²SCAN", "program": "our DFT code", "energy_above_hull_meV_per_atom": 38, "magnetic_order": "none"}, "run_times": {"this_property": ["Our DFT code, r²SCAN single point with Bader charges (8 atoms, 676 k-points): 23 s on 4 vCPUs (AMD EPYC)."]}}